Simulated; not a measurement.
{"formula": "Cr6GaAl", "space_group": "Pm-3", "property": "band gap", "method": {"name": "HSE06, without phonons or spin–orbit coupling", "program": "dft", "known_error": "In our tests HSE06 closed several narrow gaps, of up to 0.3 eV, and an optical one of 0.75 eV. A zero can also be false where the real crystal has a lower symmetry."}, "notes": ["The remaining notes are on the crystal's structure and ground state.", "r²SCAN puts the magnetic metals Cr, Fe and Co too low in energy beside many of their compounds, so one that has been made can seem unstable, most of all where that element is among its competing phases.", "r²SCAN can give a metal moments that are too large, or that the real one lacks, and can choose the wrong order.", "r²SCAN's large moments on Cr made several metals' volumes over 5% too large in our tests."], "caution": "The crystal's structure or ground state is in some doubt; see the notes after the results.", "values": {"band_gap_eV": 0.0}, "structure": {"cell": {"a": 4.869}, "sites": [["Cr", "6f", 0.2503, 0, 0.5], ["Ga", "1a", 0, 0, 0], ["Al", "1b", 0.5, 0.5, 0.5]], "relaxed_in": "r²SCAN", "starting_structure": "a guess, made by putting other elements into another crystal's structure, and relaxing or resizing it with learned potentials"}, "ground_state": {"method": "r²SCAN", "program": "dft", "energy_above_hull_meV_per_atom": 106, "band_gap_eV": 0.0, "magnetic_order": "antiferromagnetic"}, "notes_on_the_results": {"notes": ["The remaining notes are on the crystal's structure and ground state.", "In its magnetic order, a distortion strains the crystal by up to 0.4% and shifts atoms by up to 0.09 Å, which is averaged out in the structure that is given."]}, "run_times": {"this_property": ["HSE06 single point with band energies (8 atoms, 128 k-points, bands at 6 k-points, spin-polarised): 70 s on 16 vCPUs (AMD EPYC).", "HSE06 single point (8 atoms, 128 k-points, spin-polarised): 38 s on 16 vCPUs (AMD EPYC).", "Together these used 29 vCPU-minutes."]}}